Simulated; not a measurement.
{"formula": "MgZnSe2", "space_group": "Pmn2_1", "property": "point defect", "of": {"defect": "N on Se's site", "site": ["Se", "2a", 0, 0.8679, 0.2374]}, "method": {"name": "HSE06 supercell at one k-point, with the atoms held where r²SCAN+rVV10 left them after a search in PBEsol, and corrected for its size", "program": "VASP 6.6.1, with our DFT code for the band gap and the permittivities, and pydefect 0.10.1 for the correction", "known_error": "Only two deep acceptors' levels were checked, which were 0.06 and 0.13 eV deeper than measured; it binds localised holes less deeply than our study in r²SCAN, by up to 2 eV in the widest gaps."}, "notes": ["Charges from +3 to −1 were calculated, in a supercell of 48 atoms whose images lie 10.0 Å apart. There, at one mean-value k-point, away from Γ, VASP relaxed 17 defect structures with PBEsol, and then, with r²SCAN+rVV10, the best at each charge that the defect held. A relaxation stops, often at its first step in the second functional, once it is predicted to gain under 4 meV more in the first or 8 meV in the second, and that gain is counted. One that runs out of steps may have up to 50 meV left. The size correction (after Kumagai and Oba) uses a static permittivity of 7.8 to 8.0 by axis. Of two sites it is on the one that is lowest at a charge of −1, by 0.34 eV in PBEsol. Its other charges were started only there, and on another site its levels may differ.", "Only the nearest neighbours are listed, so longer bonds may be left out.", "The remaining notes are on the crystal's structure and ground state.", "The gap in r²SCAN+rVV10 is typically 20 to 30% too narrow, by our tests."], "caution": "Some of these results are doubtful; see the notes after them.", "structure": {"cell": {"a": 4.08, "b": 8.203, "c": 5.783}, "sites": [["Mg", "2a", 0, 0.1315, 0], ["Zn", "2a", 0, 0.6188, 0.004], ["Se", "2a", 0, 0.3832, 0.264], ["Se", "2a", 0, 0.8679, 0.2374]], "relaxed_in": "r²SCAN+rVV10", "starting_structure": "a calculated one from the Alexandria database"}, "values": {"host_band_gap_eV": 2.98, "stable_charges": [0, -1], "further_charges_may_be_stable": true, "transition_levels": [{"charges": "0/-1", "above_valence_band_eV": null, "below_conduction_band_eV": null}]}, "ground_state": {"method": "r²SCAN+rVV10", "program": "our DFT code", "energy_above_hull_meV_per_atom": 25, "magnetic_order": "none"}, "notes_on_the_results": {"notes": ["VASP then ran HSE06 on three of the defect's structures and on the perfect cell, with the atoms held. Those are the states that were stable in r²SCAN or might become so, and the hybrid hasn't tested any other charge. The valence-band top is the perfect cell's highest level, moved by r²SCAN's step from its k-point to the true top, and the gap of 3.0 eV is HSE06's by our DFT code.", "As the Fermi level rises through the gap, the defect's charge goes from 0 to −1. (0/−1) isn't settled: at a charge of 0, the study in r²SCAN, with self-interaction taken out, traps its hole, and the hybrid binds it less than that study does, and by under 0.6 eV if at all, on a structure from that study. It isn't known whether the defect can turn positive.", "Counting from the valence-band top, the study from r²SCAN+rVV10's energies, in the same gap, has (0/−1) at 0.47 eV. That study's energy at a charge of 0 isn't plain r²SCAN's, whose self-interaction tends to spread a carrier. The trapped hole's energy is taken from its orbital, as calculated in the same structure without that carrier.", "At a charge of −1, it has 1 Zn at 1.95 Å and 3 Mg at 2.02 Å, where Se had 1 Zn at 2.45 Å and 3 Mg at 2.55 Å.", "With self-interaction taken out, the study in r²SCAN traps a hole 0.47 eV from the valence-band top, at a charge of 0. Methods can differ by half an eV or more on such a carrier, even on one structure.", "These further numbers aren't settled. A state at a charge of 0 isn't counted, since a carrier is bound less than in r²SCAN with its self-interaction taken out. If it is counted, then by HSE06's own states, at 0 and −1, (0/−1) lies 0.12 eV above the valence-band top. At a charge of 0 another structure lies 0.02 eV lower, but there a carrier has a wide orbital, which in so small a cell gains too much by exchange with itself.", "No starting structure put a second hole into the first one's distortion, so a state with two may lie lower than any here, which would deepen its level or add one.", "HSE06 often makes so wide a gap too narrow, by a few tenths of an eV or, in the widest, by over 2 eV, so levels may lie further from one edge or both than is given, and one just inside the true gap may be missed.", "Another form of this crystal is 1 meV per atom lower, so this one may be unstable to a distortion that this supercell can't hold."]}, "run_times": {"this_property": ["Our DFT code, r²SCAN single point, 2 runs (8 atoms): 10 s (48 k-points) and 13 s (210 k-points) on 4 vCPUs.", "Our DFT code, r²SCAN single point with band energies, 3 runs (8 atoms): from 6 s (48 k-points, bands at 4 k-points) to 13 s (48 k-points, bands at 87 k-points) on 4 vCPUs (AMD EPYC), summing to 26 s.", "Our DFT code, HSE06 single point (8 atoms, 64 k-points): 44 s on 16 vCPUs (Intel Xeon).", "Our DFT code, r²SCAN DFPT Γ-point phonons, permittivity and Born charges with their ground state (8 atoms, 80 k-points, 350-point k-mesh for the density and further k-points of its own for the field's response): 2.2 min on 4 vCPUs (AMD EPYC 9R45).", "pydefect, finite-size charge corrections, 28 runs: 2 to 4 s each on 4 vCPUs, summing to 63 s.", "Its runs, timed or not, include those on the perfect crystal, and the semilocal search for the defect's structures."]}}